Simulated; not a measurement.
{"formula": "MnS", "space_group": "F-43m", "property": "relaxed structure and ground state", "method": {"name": "revPBE", "program": "dft", "in_general": "The crystal is relaxed with density functional theory in a plane-wave PAW code, using revPBE, a GGA functional, with spin. DFT starts from a learned potential's guess (PET-MAD or PET-OMat) where that lies near the starting structure, and from the starting structure too where the guess goes far. A few collinear magnetic orders are tried wherever a moment survives, and the relaxation keeps the starting symmetry unless such an order lowers it. All this is at 0 K, for perfectly ordered crystals, without zero-point energy, spin–orbit coupling, a Hubbard U or long-range dispersion forces."}, "structure": {"cell": {"a": 5.553}, "sites": [["Mn", "4a", 0, 0, 0], ["S", "4c", 0.25, 0.25, 0.25]], "relaxed_in": "revPBE", "starting_structure": "a measured one from the Crystallography Open Database", "before_relaxation": {"space_group": "F-43m", "cell": {"a": 5.6}, "sites": [["Mn", "4a", 0, 0, 0], ["S", "4c", 0.25, 0.25, 0.25]]}}, "values": {"volume_Å3_per_atom": 21.4, "density_g_per_cm3": 3.38, "formation_energy_eV_per_atom": -0.679, "band_gap_eV": 1.36, "least_direct_gap_eV": 1.51, "magnetic_order": "antiferromagnetic", "net_spin_moment_μB_per_formula_unit": 0.0, "largest_atomic_spin_moment_μB": 3.95}, "measured": ["Measured at an unlisted temperature: a = 5.600 Å (Wyckoff, Crystal Structures, volume 1, 1963; COD 9008854). The relaxed volume is 2.5% smaller."], "notes_on_the_results": {"notes": ["Relaxed MnS: space group F-43m, 2 atoms in the primitive cell, 21.40 Å³ per atom, 3.38 g/cm³", "Neighbours: Mn has 4 S at 2.40 Å [MnS₄ tetrahedron]. S has 4 Mn at 2.40 Å. The shortest Mn–Mn distance is 3.93 Å.", "Formation energy: −0.679 eV per atom, from α-Mn (space group I-43m, taken as ferrimagnetic, unlike the real metal) and orthorhombic S₈ (space group Fddd).", "Magnetism: antiferromagnetic, with no net moment. Spins are opposed in 2/3 of the Mn–Mn pairs at 3.93 Å and in 1/3 at 5.55 Å. The moments within atomic spheres, whose radii are about 0.4 of each atom's shortest bond and so grow with it, are Mn ±3.95 μB.", "This is the lowest state found from five collinear starts. On the structure relaxed from parallel spins, rougher runs with fewer k-points give the states these energies in meV per Mn, by the share of Mn–Mn pairs that are opposed: this order (2/3 at 4.03 Å and 1/3 at 5.71 Å), −222; 2/3 at 4.03 Å and none at 5.71 Å, −219; 7/12 at 4.03 Å and half at 5.71 Å, −197; half at 4.03 Å and all at 5.71 Å, −170; parallel, 0. With each relaxed and with the full k-points, this state lies 265 meV per Mn below parallel spins.", "This order strains the crystal by up to 0.7%, which is averaged out in the structure above.", "Band gap (revPBE): 1.36 eV, indirect. The least direct gap is 1.51 eV. That is in the zone of the magnetic cell, which is 4 times as large as the crystal's primitive cell and folds its bands."]}, "run_times": {"this_calculation": ["revPBE single point, 13 runs (spin-polarised): from 2 s (2 atoms, 6×6×6 k-mesh) to 54 s (8 atoms, 128 k-points, light settings) on 4 vCPUs (Intel Xeon), summing to 3.2 min.", "revPBE relaxation, 4 runs (spin-polarised): from 34 s (4 atoms, 108 k-points, 6 steps) to 89 s (8 atoms, 75 k-points, 6 steps) on 4 vCPUs (Intel Xeon), summing to 3.5 min.", "revPBE single point with band energies, 2 runs (8 atoms, 256 k-points, spin-polarised): 62 s (bands at 20 k-points) and 93 s (bands at 39 k-points) on 4 vCPUs (Intel Xeon).", "Together these used 37 vCPU-minutes."]}}